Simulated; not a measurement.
{"material": "amorphous In₄₂Zn₃₅Ga₂₃ oxide", "nominal_atomic_percent": {"Ga": 9.89, "In": 18.06, "O": 56.99, "Zn": 15.05}, "how_its_cells_were_made": "The learned potential PET-MAD-S 1.6 cooled 6 melts of about 100 atoms (starting temperature 3200 to 3600 K) at 70 to 220 K/ps, with its pressure corrected to DFT's, to 45% of their starting temperature, and then to 300 K in a few ps. VASP, in r²SCAN+rVV10 without spin, then relaxed each glass's atoms and volume at 0 K. Springs kept the hot anions from pairing. So fast a quench leaves more disorder than a real glass has, and the composition may really crystallise or unmix.", "cell": "Number 4 of 6. One cell's values scatter about the glass's.", "atoms_in_the_cell": {"Ga": 10, "In": 18, "O": 57, "Zn": 15}, "structure": {"method": "A learned potential's quench, last relaxed in r²SCAN+rVV10 by our DFT code.", "cubic_cell_side_angstrom": 10.731, "positions_angstrom": {"Ga": [[1.93, 1.79, 0.21], [3.25, 5.63, 2.5], [5.02, 2.75, 4.94], [3.45, 8.24, 3.84], [9.76, 7.43, 4.57], [2.23, 8.05, 0.47], [6.83, 8.79, 4.42], [5.59, 8.67, 6.97], [10.24, 2.39, 9.39], [7.29, 0.95, 4.63]], "In": [[2.28, 3.09, 3.62], [8.61, 4.34, 4.39], [3.78, 3.52, 8.88], [1.49, 8.9, 6.56], [5.24, 5.83, 4.71], [9.58, 2.02, 2.19], [5.94, 3.62, 2.13], [6.26, 4.94, 7.51], [8.16, 10.53, 8.05], [8.05, 8.03, 9.83], [4.34, 0.78, 1.9], [1.09, 5.33, 6.34], [9.88, 8.92, 1.59], [8.81, 5.3, 0.53], [6.85, 2.15, 10.21], [1.54, 2.21, 6.9], [3.38, 7.24, 8.61], [5.28, 7.79, 1.44]], "O": [[1.0, 9.42, 0.71], [1.71, 4.68, 2.31], [1.99, 4.18, 7.93], [3.96, 8.18, 10.54], [3.28, 6.38, 4.26], [8.7, 0.48, 6.12], [10.4, 0.04, 2.92], [2.18, 6.95, 6.96], [2.72, 7.51, 2.15], [3.51, 1.6, 7.83], [3.32, 9.01, 5.52], [4.33, 9.14, 8.18], [2.3, 1.63, 2.11], [5.7, 6.87, 6.5], [7.68, 10.16, 3.53], [8.09, 4.29, 6.46], [0.04, 1.86, 0.48], [1.71, 6.69, 9.99], [8.56, 1.69, 8.97], [3.23, 10.04, 3.11], [1.24, 0.32, 5.97], [1.13, 3.52, 5.25], [10.3, 5.66, 4.76], [5.79, 1.71, 3.47], [3.19, 0.38, 10.64], [1.7, 9.12, 8.64], [1.02, 1.24, 9.03], [3.37, 1.92, 5.06], [8.01, 7.53, 5.12], [5.83, 3.13, 8.6], [6.93, 6.99, 0.48], [5.56, 9.9, 1.18], [2.52, 3.47, 10.51], [8.41, 9.65, 0.44], [4.92, 4.24, 6.05], [4.62, 5.55, 8.95], [7.24, 8.63, 7.95], [6.07, 9.86, 5.69], [10.1, 4.26, 9.87], [7.75, 1.72, 1.34], [10.19, 6.48, 7.41], [10.71, 8.79, 5.19], [4.2, 3.95, 3.42], [5.42, 7.9, 3.56], [9.75, 7.09, 10.7], [7.08, 4.2, 0.33], [6.78, 4.88, 3.62], [8.72, 2.23, 4.15], [6.42, 1.9, 5.99], [9.93, 7.28, 2.75], [7.76, 5.97, 8.65], [5.09, 2.33, 0.72], [9.68, 9.22, 8.76], [9.46, 4.27, 2.31], [10.31, 3.01, 7.52], [6.25, 0.35, 9.04], [4.77, 5.69, 1.47]], "Zn": [[5.79, 5.53, 10.46], [0.34, 10.22, 9.63], [5.44, 1.39, 7.56], [3.16, 0.1, 5.04], [2.86, 10.72, 8.69], [9.35, 4.79, 8.03], [1.28, 4.78, 9.85], [10.25, 10.72, 4.95], [1.51, 10.56, 2.41], [8.26, 7.13, 7.04], [0.11, 7.43, 8.99], [0.17, 5.57, 2.8], [8.65, 2.39, 6.69], [7.29, 10.62, 1.65], [4.93, 9.95, 10.0]]}}, "density": {"method": "The volume that VASP's r²SCAN+rVV10 gave after the learned potential's quench.", "known_error": "It was 4% from the measured density (root mean square) in 45 oxide glasses and dense films.", "g_per_cm3": 6.26}, "thermal_conductivity": {"method": "Calculated by the harmonic theory of Allen and Feldman, in r²SCAN+rVV10 without spin, by our plane-wave PAW DFT code. That relaxed the cell's atoms again at its volume, to 0.003 eV/Å, and found its force constants by perturbation theory, at 500 eV and Γ. They were interpolated to 4×4×4 wavevectors, with the long-ranged forces of the Born charges. A mode's diffusivity sums its couplings to the others by the heat flux, and we gave that sum's delta function a Gaussian's standard deviation of 1 meV, which is four spacings of the lower half of the modes. The modes have Bose–Einstein statistics, and the structure is frozen at every temperature. Anharmonicity, the long free paths of sound waves, any electrons' heat and a film's interfaces are left out.", "known_error": "It usually reads low, and it failed its check on films. For about 55 bulk oxide glasses at room temperature, it gave a median 0.8 of the measured value, and 0.65 to 1.1 for eight in ten. About a quarter of those were measured as diffusivities, which we multiplied by our own heat capacities. For 19 oxide and nitride films the median was 0.8 too, but that range was 0.5 to 1.6, and it predicted the changes between one laboratory's films no better than assuming none. In–Zn and In–Ga–Zn oxides read 0.45 to 0.75, and no oxide of Hf or Zr could be checked. Other temperatures are nearly unchecked, and the cold values can be much lower still, as Si₃N₄'s was at 100 K.", "at_300_k_w_per_m_k": 0.789, "along_x_y_and_z_at_300_k_w_per_m_k": [0.731, 0.832, 0.806], "by_temperature_w_per_m_k": {"100 K": 0.454, "150 K": 0.591, "200 K": 0.684, "250 K": 0.747, "300 K": 0.789, "400 K": 0.841, "500 K": 0.868, "600 K": 0.884}}, "dielectric_response": {"method": "Perturbation theory in r²SCAN+rVV10 by our DFT code, on a shifted 2×2×2 mesh, with the ions' part from the harmonic modes at Γ. One soft mode can dominate that part in a cell.", "known_error": "These weren't themselves checked against measurements. In 356 oxide cells both constants were a median 2% above those of a method in VASP, whose static constant erred by about 25% against measured oxides. That one was 1.6 to 1.8 times too high for five of nine films with much La or Zr, and only 0.4 to 0.6 of the four highest measured constants, those of Nb₂O₅, SrTa₂O₆, LaLuO₃ and a bismuth borate.", "electronic_dielectric_constant": 4.33, "static_dielectric_constant": 15.5, "mean_born_charges_e": {"Ga": 2.96, "In": 3.25, "O": -2.11, "Zn": 2.13}}, "notes_on_the_results": {"remarks": ["1 of the 6 melts showed Bragg peaks at first, and ended amorphous only when cooled again, faster."]}, "run_times": ["r²SCAN+rVV10 relaxation, perturbation theory with a field and Allen–Feldman sums in our DFT code (100 atoms): 764 s on 16 vCPUs (AMD EPYC)."]}